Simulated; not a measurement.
{"material": "P4₂/nmc Nb₄O₅(100) on Pm-3m CuAu₃(110)", "family": "joints between two conductors", "design": {"substrate": "CuAu3", "film": "Nb4O5", "fit": 1}, "method": "One abrupt interface between two stoichiometric slabs in vacuum, at 0 K, with the film strained to the substrate. Indices are on the axes of each space group's standard setting. Each crystal was relaxed beforehand in r²SCAN+rVV10 in VASP. The learned potential PET-MAD ranked its faces and endings, and with D3 chose the arrangement, and but for magnetic metals and some other magnets set the film's thinning and inner displacements and each slab's far face, which DFT holds as they are. r²SCAN+rVV10 in our DFT code (PAW, 480 eV, dipole correction) relaxed up to 6 Å on each side of the interface, and the same atoms of each slab alone, for up to three pairs of endings. The values are those of the pair with the highest work of separation less the cost of its two cuts, which is the potential's less what the bare slabs gain in DFT.", "check_against_measurements": {"summary": "The works were compared with published values for 30 pairs. The 6 pairs of solid elements, whose values rest on estimated surface energies, were 0.27 J/m² off (root mean square), but the 24 of a metal on a carbide, nitride or boride, mostly measured as liquid drops and then raised by 28% (the median by which the solid metals' calculated surface energies exceed their liquids' measured surface tensions), were 1.3 J/m² too high on average, and their differences hardly beat predicting none (1.15 against 1.26 J/m²). The work functions of 41 faces, nearly all of elements, were 0.31 eV off, and 0.11 eV too low on average. Works between other compounds, and the distance, are unchecked. About a fifth of the library was added after this comparison: most of its magnets, ordered alloys and semimetals, every crystal of over 24 atoms, and those with Pr, Nd or a noble gas.", "properties": {"work of separation": {"bar": "missed, with an error in a change of 1.18 J/m², against a bar of 0.45 and 1.44 for predicting no change", "least_change_taken_as_resolved": "1.45 J/m²"}, "contact potential": {"bar": "missed, with an error in a change of 0.41 eV, against a bar of 0.30 and 0.82 for predicting no change", "least_change_taken_as_resolved": "0.45 eV"}}}, "warnings": ["Nothing tests how far the two crystals would react in time, or whether this interface could be grown. Other faces, endings or oxygen contents can give very different values."], "caution": "Some of these results are doubtful; see the notes after them.", "substrate": {"formula": "CuAu3", "space_group": "Pm-3m", "lattice_lengths_A": [3.999, 3.999, 3.999], "face": "(110)", "cells_in_the_ending": 1, "outer_planes_before_relaxing": "Au, CuAu at 1.4 Å, Au₂ at 2.8 Å (the cut goes through a plane of Au₂, and leaves it partly filled, with Au)", "on_the_relaxed_bare_face": "each element's outermost atom lies at a depth of 0.0 Å for Au and 0.2 Å for Cu", "bare_work_function_eV": 4.87}, "film": {"formula": "Nb4O5", "space_group": "P4_2/nmc", "lattice_lengths_A": [6.645, 6.645, 4.8], "face": "(100)", "cells_in_the_ending": 1, "outer_planes_before_relaxing": "Nb₂O, NbO₂ at 1.4 Å, NbO₂ at 1.9 Å", "on_the_relaxed_bare_face": "each element's outermost atom lies at a depth of 0.0 Å for O and 0.4 Å for Nb", "note": "The lattice lengths are the unstrained crystal's, and the bare levels the strained film's.", "bare_work_function_eV": 3.78}, "fit": "2 cells of Nb₄O₅(100) on 3 of CuAu₃(110), with [010] along [1-11], in 67.8 Å² and 132 atoms; the film is strained by +4.2% and +2.0% in the plane and −2.5% along its normal", "values": {"work_of_separation_J_per_m2": 3.2, "shortest_distance_across_A": 2.02, "contact_potential_eV": -1.09}, "standard_errors": {"work_of_separation_J_per_m2": 0.09, "contact_potential_eV": 0.11, "shortest_distance_across_A": 0.32}, "definitions": {"work_of_separation_J_per_m2": "The energy to part the interface into two relaxed slabs, with the film still strained.", "shortest_distance_across_A": "The shortest distance between an atom of the substrate and one of the film.", "contact_potential_eV": "The film's work function less the substrate's, on the bare faces that join.", "standard_errors": "Rough allowances for tied endings, a field in a slab, charge in r²SCAN's bands or a semimetal's gap on the k-mesh. They aren't statistical, and leave out the method's own error."}, "search": ["the learned potential PET-MAD, with D3's dispersion, relaxed 96 placings of 9 pairs of endings, and has a work of separation of 3.26 J/m² for this one", "CuAu₃ ends, before relaxing and in one cell of its face, in Au, CuAu at 1.4 Å, Au₂ at 2.8 Å (the cut goes through a plane of Au₂, and leaves it partly filled, with Au)", "Nb₄O₅ ends, before relaxing and in one cell of its face, in Nb₂O, NbO₂ at 1.4 Å, NbO₂ at 1.9 Å"], "other_endings": ["in the same DFT with CuAu₃ ending in Au₂, CuAu at 1.4 Å, Au₂ at 2.8 Å, which ranks 0.07 J/m² behind: contact potential −1.31 eV and work of separation 3.01 J/m², with a bare work function of 5.09 eV for CuAu₃ and Nb–Au nearest across (its joined cell's furthest atom, of Au, moved 1.31 Å; less sure, for a rearranged joined cell)", "in the same DFT with CuAu₃ ending in CuAu, Au₂ at 1.4 Å, CuAu at 2.8 Å, which ranks 0.24 J/m² behind: contact potential −0.94 eV and work of separation 2.84 J/m², with a bare work function of 4.72 eV for CuAu₃ and O–Cu nearest across (its joined cell's furthest atom, of Au, moved 0.59 Å)", "another pair of endings ties with the first, in this ranking or in the potential's alone, so its values could have come first"], "bonding": "shortest distance across 2.02 Å (O–Cu, the film's atom first); contacts within 1.17 times their covalent radii and 0.7 Å of both atoms' shortest: O–Cu 1.5 per nm² at 2.02 Å, Nb–Cu 5.9 per nm² at 2.57–3.02 Å, Nb–Au 25.1 per nm² at 2.64–3.32 Å", "structure": {"cell_A": [[3.999, 5.655, 0.0], [-7.998, 5.655, 0.0], [0.0, 0.0, 40.32]], "symbols": "Au Cu Au Au Au Cu Au Au Au Cu Au Au Au Cu Au Au Au Cu Au Au Au Cu Au Au Au Cu Au Au Au Cu Au Au Au Cu Au Au Au Cu Au Au Au Cu Au Au Au Cu Au Au Au Cu Au Au Au Cu Au Au Au Cu Au Au Nb O O O O Nb Nb Nb O Nb O O O O Nb Nb Nb O Nb O O O O Nb Nb Nb O Nb O O O O Nb Nb Nb O Nb O O O O Nb Nb Nb O Nb O O O O Nb Nb Nb O Nb O O O O Nb Nb Nb O Nb O O O O Nb Nb Nb O", "substrate_atoms": 60, "positions_from_the_learned_potential_A": [[-5.99, 4.53, 6.98], [-4.0, 5.65, 8.21], [-4.0, 8.47, 8.08], [-2.0, 6.98, 9.32], [-2.0, 9.78, 9.66], [-4.0, 8.43, 10.95], [-4.0, 5.7, 10.95], [-6.0, 4.24, 12.37], [-2.0, 7.07, 12.37], [-4.0, 5.66, 13.78], [-4.0, 8.48, 13.78], [-2.04, 7.01, 15.2], [-2.0, 9.89, 15.2], [-3.98, 8.53, 16.61], [-3.97, 5.53, 16.72], [-2.01, 9.85, 18.11], [-2.04, 7.07, 18.0], [-4.46, 5.76, 19.48], [-4.07, 8.47, 19.46], [-7.3, 5.92, 20.02], [2.0, 4.53, 6.98], [-7.99, 5.65, 8.21], [0.0, 2.82, 8.08], [-6.0, 6.98, 9.32], [2.0, 4.13, 9.66], [-0.0, 2.77, 10.95], [0.0, 0.05, 10.95], [2.0, 4.24, 12.37], [-6.0, 7.07, 12.37], [0.0, 0.0, 13.78], [0.0, 2.83, 13.78], [-5.94, 7.05, 15.16], [2.0, 4.25, 15.19], [0.03, 2.88, 16.56], [0.03, 0.08, 16.57], [2.09, 4.44, 18.0], [-6.0, 7.21, 17.9], [-1.66, 1.33, 20.26], [0.06, 3.0, 19.34], [2.01, 4.4, 20.77], [-2.0, 4.53, 6.98], [0.0, 5.65, 8.21], [0.0, 8.47, 8.08], [2.0, 6.98, 9.32], [-2.0, 4.13, 9.66], [-0.0, 8.43, 10.95], [0.0, 5.7, 10.95], [-2.0, 4.24, 12.37], [2.0, 7.07, 12.37], [0.0, 5.66, 13.78], [0.0, 8.48, 13.78], [1.97, 7.05, 15.15], [-2.0, 4.19, 15.31], [-0.12, 8.49, 16.58], [-0.05, 5.64, 16.67], [-2.29, 4.44, 19.09], [-2.07, 1.78, 17.84], [0.06, 5.72, 19.43], [-0.19, 8.32, 19.78], [-2.32, 6.74, 20.79], [1.75, 3.99, 33.01], [-2.56, 4.78, 33.34], [-0.43, 7.79, 33.33], [-0.22, 3.63, 32.95], [1.44, 5.96, 32.95], [-0.52, 1.36, 32.83], [0.67, 7.3, 31.66], [-1.73, 3.91, 31.66], [-1.25, 6.11, 31.54], [-0.52, 1.36, 30.25], [-0.24, 3.55, 30.19], [1.5, 6.03, 30.19], [-2.51, 4.63, 29.78], [-0.27, 7.8, 29.78], [1.75, 4.0, 29.67], [0.58, 6.52, 28.37], [-1.02, 4.25, 28.37], [-1.46, 2.02, 28.37], [1.76, 3.99, 27.02], [-2.55, 4.63, 26.98], [-0.28, 7.84, 26.98], [-0.25, 3.57, 26.5], [1.5, 6.03, 26.52], [-0.57, 1.4, 26.47], [0.65, 7.34, 25.16], [-1.77, 3.9, 25.12], [-1.37, 6.16, 25.1], [-0.64, 1.41, 23.71], [-0.27, 3.58, 23.67], [1.45, 5.97, 23.76], [-2.59, 4.63, 23.26], [-0.35, 7.86, 23.35], [1.75, 3.91, 23.35], [0.45, 6.6, 21.96], [-1.17, 4.3, 21.77], [-1.75, 2.2, 22.09], [-2.25, 6.82, 33.01], [-6.55, 7.61, 33.34], [-4.43, 10.62, 33.33], [-4.22, 6.45, 32.95], [-2.56, 8.79, 32.95], [-4.52, 4.19, 32.83], [-3.32, 10.13, 31.66], [-5.72, 6.73, 31.66], [-5.25, 8.94, 31.54], [-4.52, 4.19, 30.25], [-4.24, 6.37, 30.19], [-2.49, 8.85, 30.19], [-6.51, 7.46, 29.78], [-4.27, 10.63, 29.78], [-2.25, 6.82, 29.67], [-3.42, 9.35, 28.37], [-5.02, 7.07, 28.37], [-5.45, 4.85, 28.37], [-2.24, 6.82, 27.02], [-6.55, 7.46, 26.98], [-4.28, 10.67, 26.98], [-4.25, 6.41, 26.49], [-2.51, 8.86, 26.51], [-4.56, 4.24, 26.48], [-3.36, 10.18, 25.15], [-5.79, 6.74, 25.12], [-5.4, 9.03, 25.07], [-4.6, 4.25, 23.74], [-4.26, 6.47, 23.67], [-2.56, 8.82, 23.75], [-6.6, 7.44, 23.24], [-4.31, 10.67, 23.31], [-2.24, 6.78, 23.43], [-3.4, 9.57, 21.87], [-5.19, 7.1, 21.77], [-5.63, 4.97, 22.12]], "relaxed_positions_A": [[-5.99, 4.53, 6.98], [-4.0, 5.65, 8.21], [-4.0, 8.47, 8.08], [-2.0, 6.98, 9.32], [-2.0, 9.78, 9.66], [-4.0, 8.43, 10.95], [-4.0, 5.7, 10.95], [-6.0, 4.24, 12.37], [-2.0, 7.07, 12.37], [-4.0, 5.66, 13.78], [-4.0, 8.48, 13.78], [-2.06, 7.01, 15.19], [-1.98, 9.9, 15.19], [-3.97, 8.56, 16.61], [-3.95, 5.51, 16.74], [-2.02, 9.86, 18.08], [-2.02, 7.1, 17.97], [-4.44, 5.75, 19.48], [-4.08, 8.49, 19.47], [-7.23, 5.94, 19.99], [2.0, 4.53, 6.98], [-7.99, 5.65, 8.21], [0.0, 2.82, 8.08], [-6.0, 6.98, 9.32], [2.0, 4.13, 9.66], [-0.0, 2.77, 10.95], [0.0, 0.05, 10.95], [2.0, 4.24, 12.37], [-6.0, 7.07, 12.37], [0.0, 0.0, 13.78], [0.0, 2.83, 13.78], [-5.92, 7.05, 15.16], [2.0, 4.25, 15.17], [0.02, 2.86, 16.55], [0.03, 0.09, 16.57], [2.08, 4.41, 17.96], [-5.97, 7.23, 17.88], [-1.57, 1.28, 20.3], [0.05, 2.99, 19.33], [1.95, 4.4, 20.77], [-2.0, 4.53, 6.98], [0.0, 5.65, 8.21], [0.0, 8.47, 8.08], [2.0, 6.98, 9.32], [-2.0, 4.13, 9.66], [-0.0, 8.43, 10.95], [0.0, 5.7, 10.95], [-2.0, 4.24, 12.37], [2.0, 7.07, 12.37], [0.0, 5.66, 13.78], [0.0, 8.48, 13.78], [1.98, 7.06, 15.17], [-1.99, 4.2, 15.27], [-0.1, 8.49, 16.56], [-0.05, 5.63, 16.65], [-2.28, 4.44, 18.98], [-2.09, 1.72, 17.88], [0.05, 5.72, 19.4], [-0.18, 8.34, 19.76], [-2.31, 6.77, 20.79], [1.74, 4.02, 32.97], [-2.56, 4.81, 33.3], [-0.44, 7.81, 33.3], [-0.22, 3.65, 32.92], [1.43, 5.99, 32.91], [-0.53, 1.38, 32.8], [0.67, 7.33, 31.63], [-1.73, 3.93, 31.63], [-1.25, 6.14, 31.5], [-0.53, 1.39, 30.21], [-0.25, 3.57, 30.16], [1.5, 6.05, 30.16], [-2.52, 4.65, 29.75], [-0.28, 7.83, 29.75], [1.74, 4.02, 29.64], [0.58, 6.55, 28.33], [-1.02, 4.27, 28.33], [-1.46, 2.05, 28.33], [1.75, 4.02, 26.98], [-2.56, 4.65, 26.95], [-0.29, 7.87, 26.95], [-0.26, 3.6, 26.46], [1.49, 6.06, 26.48], [-0.57, 1.43, 26.42], [0.65, 7.36, 25.12], [-1.78, 3.92, 25.08], [-1.31, 6.16, 25.04], [-0.62, 1.41, 23.7], [-0.27, 3.6, 23.6], [1.42, 5.97, 23.7], [-2.59, 4.64, 23.22], [-0.33, 7.87, 23.29], [1.77, 3.91, 23.36], [0.44, 6.61, 21.91], [-1.23, 4.28, 21.73], [-1.76, 2.22, 22.08], [-2.25, 6.84, 32.97], [-6.56, 7.64, 33.3], [-4.43, 10.64, 33.3], [-4.22, 6.48, 32.92], [-2.57, 8.82, 32.91], [-4.52, 4.21, 32.8], [-3.33, 10.15, 31.63], [-5.73, 6.76, 31.63], [-5.25, 8.97, 31.5], [-4.52, 4.21, 30.21], [-4.25, 6.4, 30.16], [-2.5, 8.88, 30.16], [-6.52, 7.48, 29.75], [-4.28, 10.66, 29.75], [-2.25, 6.85, 29.64], [-3.42, 9.38, 28.33], [-5.02, 7.1, 28.33], [-5.46, 4.88, 28.33], [-2.25, 6.85, 26.98], [-6.55, 7.48, 26.95], [-4.29, 10.69, 26.95], [-4.26, 6.43, 26.46], [-2.52, 8.88, 26.48], [-4.56, 4.25, 26.43], [-3.35, 10.21, 25.12], [-5.79, 6.76, 25.09], [-5.34, 9.01, 25.01], [-4.57, 4.23, 23.75], [-4.26, 6.47, 23.63], [-2.56, 8.84, 23.71], [-6.61, 7.46, 23.19], [-4.29, 10.68, 23.28], [-2.24, 6.79, 23.43], [-3.37, 9.61, 21.85], [-5.19, 7.06, 21.75], [-5.67, 5.01, 22.15]], "largest_force_eV_per_A": 0.06}, "notes_on_the_results": {"warnings": ["The joined cell has rearranged, moving an atom of Au in CuAu₃ by 2.6 Å, and another search could end elsewhere.", "Alone, the slab of CuAu₃ has rearranged, moving an atom of Au by 2.7 Å. Its bare levels are that slab's, and the work is measured against it."]}, "run_times": ["structure search with the learned potential PET-MAD and D3 (132 atoms): 512 s on 16 vCPUs (AMD EPYC).", "r²SCAN+rVV10 relaxation of a slab in our DFT code, 7 runs (60 to 132 atoms): 46 to 704 s each on 16 vCPUs (AMD EPYC, Intel Xeon).", "r²SCAN+rVV10 single point of a slab in our DFT code, 7 runs (60 to 132 atoms): 58 to 681 s each on 16 vCPUs (AMD EPYC, Intel Xeon)."]}